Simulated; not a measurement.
{"property": "binding of a point defect to a dislocation", "host": "InP", "host_structure": "zinc-blende", "dislocation": "90° Shockley partial", "burgers_vector": "1/6⟨112⟩, 2.41 Å long", "line": "⟨110⟩", "glide_plane": "{111}", "core": "In core", "form": "glide set, with the double-period reconstruction", "defect": "interstitial H", "series": ["Interstitials at the 90° Shockley partial (In core; double period) in InP, by defect", "Interstitial H at the dislocations of InP, by dislocation"], "definition": "The defect's energy in the perfect crystal less that at its best place found at the core, each over the same cell without it, so that a positive value means attraction. The defect is defined by the atoms added and removed, and may take any shape. The main value has the Fermi level 64% of the way up each method's own gap, which is about as near to the middle as the clean cores stay neutral in HSE06, and on each side the charge that HSE06 makes stable there, among those found. The cores' own bands keep their filling.", "cell": "A periodic cell of 576 atoms, 16.7 Å long along the line, has two straight dislocations of opposite sign, joined by a ribbon of intrinsic stacking fault. Each lies 20 Å from the nearest other, and the cell was strained to cancel its mean stress, except along the line. The two cores are chemically unlike, and can carry opposite charges, which shifts each one's electrostatic potential. One dislocation takes the defect.", "method": "Plane-wave PAW DFT in our DFT code, at 0 K, with no vibrations or spin–orbit coupling. Every run has a cutoff of 330 eV (the middle of its fade, and below the program's default for many elements) and Gaussian smearing of 0.01 eV. r²SCAN relaxed the structures, at its own lattice. The values in HSE06 and a dielectric-dependent r²SCAN hybrid (10.3% exact exchange, which is 1/ε∞ in r²SCAN) are single points on those. Each supercell's energy follows our DFT code's search for lower electronic states, magnetic ones included. The reference is a perfect supercell of 576 atoms with the same length along the line. Forces are under 0.02 eV/Å, at the k-point (¼, ¼, ¼). Charged cells have Kumagai and Oba's correction, with r²SCAN's static permittivity (a mean of 12.7), and the two cells are aligned by the potential at the atoms farthest from the cores. A charge counts only where our own test finds its carriers bound to the defect, and not spread through the cell or along a core. A carrier that only a hybrid's own relaxation would trap is missed.", "search": "At the core the learned potential PET-MAD made 96 relaxations, from unlike hollows and other places and from random leaps. At each charge of the main search another learned potential relaxed 76 starts. DFT relaxed 15 structures: the lowest of those, and at other charges its own lowest and some with a bond opened. The perfect crystal was searched likewise, with 10 in DFT.", "known_errors": "This kind of calculation missed its small check against measurements. In Si, r²SCAN binds neutral O 44% and neutral B 90% more strongly than measured, and neutral Au 53% more weakly, though measurements average over sites. A weaker check of sites, mostly against images of nitride alloys, passed with 9 of 10: in eight cases in GaN, AlN and diamond (four from one experiment) r²SCAN puts the solute on the observed side of the core, as its size alone would, and in GaN it picks the dislocation that gathers more Al, but not the one that gathers more Mg. Binding energies in other hosts, and the charge levels, are unchecked. In 15 repeats, a cell with 1.8 times the atoms changed r²SCAN's binding by 0.025 eV (3%) on average, and by up to 0.08 eV (20%) for a charged dopant in GaAs. In 5, a longer line changed it by 0.016 eV (1%) on average. In 29 random cases, two searches from different seeds, one twice as wide and neither with exchanges of atoms, gave main values within 0.05 eV in 25. For a vacancy and an interstitial in SiC they differed by 0.6 and 0.7 eV (19 and 66%). In 6 cases the energy at some charge differed by over 0.1 eV, so the other charges and the levels are less sure. On 67 bindings in 14 semiconductors, r²SCAN in VASP differed by 0.024 eV (2%) on average, and at most by 0.18 eV (43%), for Cu in InP. That leaves out five in which VASP ended in another spin state, and those in which it gave no value. In 58 tests of r²SCAN, PBEsol and RPBE on small cells, these settings gave forces within 0.5% of those at 600 eV with the default cores.", "doubts": ["A charged defect's binding here includes the electrostatic potential of a charged line, which depends on the distance to the other core, and in a real crystal on its screening."], "charge": {"at_the_core": 1, "in_the_perfect_crystal": 1}, "binding_energy_eV": {"r²SCAN": 1.19, "HSE06": 1.19, "dielectric-dependent r²SCAN hybrid": 1.23}, "agreement": "All find attraction. They span 0.04 eV, or 3% of their mean size.", "by_charge": {"+3": {"r²SCAN at the core": "2 In at 1.82–1.92 Å, 0.0 μB, but not stable while the clean core is neutral, so the core itself may hold these carriers", "r²SCAN in the perfect crystal": "leaves holes in a band"}, "+2": {"r²SCAN at the core": "2 In at 1.81–1.92 Å, 1.0 μB, but not stable while the clean core is neutral, so the core itself may hold these carriers", "r²SCAN in the perfect crystal": "not calculated"}, "+1": {"r²SCAN at the core": "2 In at 1.81–1.92 Å, 0.0 μB", "r²SCAN in the perfect crystal": "1 P at 1.42 Å, 0.0 μB", "binding_eV": {"r²SCAN": 1.19, "HSE06": 1.19}}, "0": {"r²SCAN at the core": "leaves electrons in a band", "r²SCAN in the perfect crystal": "1 P at 1.46 Å, 1.0 μB, and metastable, as freeing carriers to a band gains 0.29 eV"}, "−1": {"r²SCAN at the core": "changes the other dislocation's bonds, probably by passing carriers to it", "r²SCAN in the perfect crystal": "4 In at 2.06–2.51 Å, 0.0 μB"}}, "charge_levels": {"about": "Transitions between the charges that count, in eV above the perfect crystal's valence edge, so with no shallow, hydrogen-like ones. HSE06 has only the charges that r²SCAN makes stable in or near its gap, at the core or in the crystal. The core's are given only within the window in which the clean core stays neutral, as judged by the clean array's bands and by opening a bond to trap two carriers.", "r²SCAN": {"crystal's_gap": 1.03, "in_the_perfect_crystal": "none found", "window": [0.54, 1.03], "at_the_core": "none found", "binding_eV_with_the_Fermi_level_at_the_window's_ends": [1.19, 1.19]}, "HSE06": {"crystal's_gap": 1.36, "in_the_perfect_crystal": {"+1/−1": 1.33}, "window": [0.82, 1.35], "at_the_core": "none found", "binding_eV_with_the_Fermi_level_at_the_window's_ends": [1.19, 1.15]}}, "by_place": {"about": "r²SCAN's binding at each unlike place that it relaxed, with the charge +1 there and in the perfect crystal.", "columns": ["x from the core's middle (Å)", "y", "the clean site's volume (% over the crystal's)", "nearest atoms", "binding (eV)"], "rows": [[-2.0, 0.8, 1.1, "2 In at 1.81–1.92 Å", 1.19], [1.5, 0.8, 1.6, "2 In at 1.82–1.91 Å", 1.18], [0.0, 0.4, 2.0, "1 P at 1.42 Å", 0.89], [-1.8, -2.8, 4.9, "1 P at 1.43 Å", 0.61]]}, "structures_in_r²SCAN": {"about": "Of the main states. Atoms are given in Å from the guest, with z along the line, and at the core y normal to {111}. The crystal's nearest neighbours are 2.56 Å apart. An interstitial's clean site is the six nearest atoms of the clean cell. A Löwdin charge depends on its basis, and suits only a comparison of the two places.", "clean_core": {"period_ang": 8.35, "in_8.35_ang_of_line": {"rings_of_3_4_5_or_7_atoms": {"5": 4, "7": 8}, "atoms_without_their_four_usual_neighbours": {"In bonded to 1 In and 3 P": 4}}, "shortest_and_longest_bonds_ang": {"In–P": [2.5, 2.69], "In–In": [2.79, 2.79]}, "least_and_greatest_bond_angle_deg": [94, 139]}, "at_the_core": {"ang_from_the_core's_middle": 2.2, "side": "the extra half-plane's (compressed)", "clean_site's_Voronoi_volume_percent_over_the_crystal's": 1.1, "electron's_potential_energy_at_the_clean_site_over_the_far_atoms'_eV": 0.53, "nearest_atoms": "2 In at 1.81–1.92 Å", "host_atoms_that_moved_over_0.3_bonds": 0, "Lowdin_charge_e": -0.16, "moment_added_to_the_cell_muB": 0.0, "charge_correction_eV": 0.06, "atoms": ["H 0.00 0.00 0.00", "In -1.73 0.28 -0.45", "In 1.54 0.22 1.13", "P 2.65 -0.81 -0.88", "P -2.72 -0.83 1.59", "P -1.83 2.78 -0.59", "P 1.74 2.71 1.45", "P 0.86 -0.84 3.33", "In 0.59 3.54 -0.66", "P -2.55 -0.80 -2.59", "In 1.95 -3.28 -0.65", "In -1.52 0.08 3.64", "In 2.37 0.23 -3.29", "P -0.64 -4.01 -0.56", "P 1.74 2.66 -2.75", "In -2.08 -3.33 1.51"]}, "in_the_perfect_crystal": {"nearest_atoms": "1 P at 1.42 Å", "host_atoms_that_moved_over_0.3_bonds": 0, "Lowdin_charge_e": -0.02, "moment_added_to_the_cell_muB": 0.0, "charge_correction_eV": 0.06, "atoms": ["H 0.00 0.00 0.00", "P 0.66 -0.46 -1.17", "In -1.03 0.73 1.73", "In 0.49 -3.02 -0.90", "In 3.02 0.55 -0.90", "In -0.77 0.55 -3.07", "P 0.50 -0.35 3.38", "P -3.23 -0.35 1.24", "P -0.74 3.16 1.24", "P 1.69 -3.75 1.23", "P 4.10 -0.34 1.23", "P -1.95 -3.75 -0.87", "P 2.89 3.09 -0.87", "P -3.16 -0.34 -2.95", "P -0.73 3.09 -2.95", "In 0.46 -2.93 3.31", "In 2.91 0.55 3.31", "In -3.14 -2.93 1.24", "In 1.71 3.94 1.24", "In -4.37 0.55 -0.88", "In -1.97 3.94 -0.89"]}}, "run_times": ["r²SCAN relaxation of the host alone in the dipole's cell, with a search for lower electronic states, in our DFT code (576 atoms): 53 s on one H100.", "a search of a defect's sites and shapes, with the learned potential PET-MAD, 2 runs (576 atoms): 262 to 373 s each on 16 vCPUs (AMD EPYC, Intel Xeon).", "r²SCAN relaxation of the defect in the dipole's cell, with a search for lower electronic states, in our DFT code, 15 runs (577 atoms): 51 to 168 s each on one H100.", "relaxations with a learned potential, and not DFT, 10 runs (577 atoms): 15 to 23 s each on one shared H100.", "r²SCAN relaxation of the host after the guest has left, in the dipole's cell, with a search for lower electronic states, in our DFT code (576 atoms): 80 s on one H100.", "HSE06 single point of the defect in the dipole's cell, with a search for lower electronic states, in our DFT code, 2 runs (577 atoms): 122 to 123 s each on one H100.", "HSE06 single point of the host alone in the dipole's cell, with a search for lower electronic states, in our DFT code (576 atoms): 114 s on one H100.", "r²SCAN relaxation of carriers that the clean core traps, in the dipole's cell, with a search for lower electronic states, in our DFT code (576 atoms): 54 s on one H100.", "HSE06 single point of carriers that the clean core traps, in the dipole's cell, with a search for lower electronic states, in our DFT code (576 atoms): 113 s on one H200.", "r²SCAN relaxation of carriers that the clean core traps, in the dipole's cell, with a search for lower electronic states, in our DFT code (576 atoms): 85 s on one H200.", "dielectric-dependent r²SCAN hybrid single point of the defect in the dipole's cell, with a search for lower electronic states, in our DFT code (577 atoms): 157 s on one H100.", "dielectric-dependent r²SCAN hybrid single point of the host alone in the dipole's cell, with a search for lower electronic states, in our DFT code (576 atoms): 139 s on one H200.", "r²SCAN relaxation of the host alone in the perfect supercell, with a search for lower electronic states, in our DFT code (576 atoms): 46 s on one H100.", "r²SCAN relaxation of the defect in the perfect supercell, with a search for lower electronic states, in our DFT code, 3 runs (577 atoms): 55 to 107 s each on one H100.", "r²SCAN relaxation of the defect in the perfect supercell, with a search for lower electronic states, in our DFT code, 7 runs (577 atoms): 47 to 92 s each on one H200.", "HSE06 single point of the defect in the perfect supercell, with a search for lower electronic states, in our DFT code (577 atoms): 110 s on one H200.", "HSE06 single point of the host alone in the perfect supercell, with a search for lower electronic states, in our DFT code (576 atoms): 111 s on one H200.", "HSE06 single point of the defect in the perfect supercell, with a search for lower electronic states, in our DFT code (577 atoms): 122 s on one H100.", "dielectric-dependent r²SCAN hybrid single point of the defect in the perfect supercell, with a search for lower electronic states, in our DFT code (577 atoms): 163 s on one H100.", "dielectric-dependent r²SCAN hybrid single point of the host alone in the perfect supercell, with a search for lower electronic states, in our DFT code (576 atoms): 148 s on one H200."]}